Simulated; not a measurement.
{"property": "migration barrier, by several methods", "host": "SnO2", "host_structure": "rutile", "defect": "interstitial Na", "charge": 1, "unpaired_electrons": 0, "definition": "The highest point of the lowest path that was found on which the guest can travel without end in at least one direction, counted from the defect's lowest form (a form is a relaxed local minimum), at a fixed charge and spin. As for diffusion in equilibrium, the path needn't pass through that form, though a guest that starts there has to get out of it first. The guest may take a host atom's site while that atom stays beside it (within 3.3 Å for the lowest form, unless the path has a lower one, and about 4.7 Å on the way, or 0.3 Å more in the larger cell). It leaves out the energy to form the defect, and any trapping at others. That path is r²SCAN's, for travel along [0 0 1]. Only this charge was tried. It needn't be the stable one at a given Fermi level.", "in_every_method": "The structures are r²SCAN's, in fixed supercells on the host's r²SCAN lattice, and the other methods' values are at those. A method shares the doubts of those that it builds on. There is no zero-point, thermal or spin–orbit term, and the two functionals have no added dispersion term. The values are for supercells with no spin polarisation, and a state with opposite moments on two parts of the defect can be lower. A charged cell has a uniform background, and no correction, which would nearly cancel in a barrier.", "check_against_measurements": "The only measured barriers of interstitials in oxides were of H, Li and He in TiO₂, SnO₂ and In₂O₃. The methods agreed far better with each other than with those. The search can miss a lower form or path, which no later method would mend, and a measured barrier can include trapping or be along a harder direction.", "methods": [{"method": "r²SCAN", "program": "dft", "how": "Plane-wave PAW DFT, on the host's r²SCAN lattice, with the supercell fixed and all atoms free. Forms were relaxed from many starts and joined by climbing-image elastic bands, in r²SCAN at 420 eV, in 72 sites with one mean-value k-point. The search then went on from its low forms and hops in 270 sites with one mean-value k-point. In all it took 56 relaxations and 25 bands in r²SCAN. r²SCAN's barrier is from single points on the deciding structures, at 520 eV with 2×2×2 k-points. Those runs were made earlier, and aren't among the times below.", "known_error": "It missed 5 measured barriers in oxides by 0.42 eV on average (at worst 1.16 too low).", "barrier_eV": 0.26}, {"method": "HSE06", "program": "dft", "how": "r²SCAN's value, plus the change from r²SCAN to HSE06 in self-consistent single points, in 72 sites at 520 eV with one mean-value k-point.", "known_error": "It missed 5 measured barriers in oxides by 0.44 eV on average (at worst 1.17 too low).", "barrier_eV": 0.24}, {"method": "RPA+ on r²SCAN's orbitals", "program": "dft", "how": "r²SCAN's value, plus the change from r²SCAN to exact exchange with random-phase correlation and a local short-range correction, evaluated once on r²SCAN's orbitals. That is for the whole cell of 72 sites at 500 eV, without the cores' correlation, at the one k-point (½, ½, 0).", "known_error": "It missed 5 measured barriers in oxides by 0.47 eV on average (at worst 1.16 too low). Another k-point moved its change by up to 0.24 eV in a test with a small gap, and by 0.03 or less in four others.", "barrier_eV": 0.26, "each_run_with_its_scf": ["73.5 minutes on 32 vCPUs, with 19 GiB", "16.3 minutes on 32 vCPUs, with 19 GiB"]}, {"method": "RPA+ on HSE06's orbitals", "program": "dft", "how": "HSE06's value, plus the change from HSE06 to exact exchange with random-phase correlation and a local short-range correction, evaluated once on HSE06's orbitals. That is for the whole cell of 72 sites at 500 eV, without the cores' correlation, at the one k-point (½, ½, 0).", "known_error": "It missed 5 measured barriers in oxides by 0.47 eV on average (at worst 1.16 too low). Other k-points moved its change by up to 0.05 eV in five hops in Si and Ge.", "barrier_eV": 0.25, "each_run_with_its_scf": ["19.2 minutes on 32 vCPUs, with 28 GiB", "43.7 minutes on 32 vCPUs, with 28 GiB"]}, {"method": "CCSD(T) embedded in RPA+", "program": "dft", "how": "The value in RPA+ on HSE06's orbitals, plus the change when coupled cluster with singles, doubles and perturbative triples replaces it for 56 electrons on and around 1 Na and 6 O, in the same cell and at the same k-point. It keeps about 8 to 11 virtual natural orbitals for each occupied one, with an MP2 correction for more. The rest of the crystal stays in RPA+.", "known_error": "It missed 5 measured barriers in oxides by 0.46 eV on average (at worst 1.13 too low). A larger region or more virtual orbitals moved it by up to 0.03 eV in five simple closed-shell hops.", "barrier_eV": 0.25, "each_run_with_its_scf_and_rpa": ["128.6 minutes on 32 vCPUs, with 35 GiB", "99.4 minutes on 32 vCPUs, with 35 GiB"]}], "warnings_in_those_runs": {"correlation_precision": "With these settings, the correlated method runs partly below double precision."}, "structures": {"about": "r²SCAN's places in the smaller cell, in Å, of the atoms near the change, at the minimum and then at the saddle, where like atoms are paired by nearness. The saddle needn't lie beside the minimum, so the arrows needn't show a single hop, and an atom's periodic image may be nearer to the guest than the place that is shown. A star marks CCSD(T)'s region.", "unit_cell_ang": [[4.76, 0.0, 0.0], [0.0, 4.76, 0.0], [0.0, 0.0, 3.2]], "supercell_ang": [[9.52, 0.0, 0.0], [0.0, 9.52, 0.0], [4.76, 4.76, 9.601]], "atoms": ["Na* 0.00 0.00 0.00 → 0.00 0.00 -0.79", "O* 1.14 1.67 0.00 → 1.05 1.59 -0.03", "O* -1.14 -1.67 0.01 → -1.05 -1.59 -0.03", "O* 1.42 -0.87 -1.51 → 1.59 -1.05 -1.56", "O* -1.42 0.87 -1.51 → -1.59 1.05 -1.56", "O* -1.41 0.86 1.52 → -1.43 0.87 1.53", "O* 1.42 -0.86 1.52 → 1.43 -0.87 1.53", "Sn -2.60 -0.07 0.00 → -2.56 -0.04 0.03", "Sn 2.60 0.07 0.00 → 2.56 0.04 0.03", "Sn 0.01 2.45 -1.61 → -0.04 2.56 -1.61", "Sn -0.01 -2.45 -1.61 → 0.04 -2.56 -1.61", "O 0.93 1.47 -3.18 → 0.87 1.43 -3.11", "O -0.93 -1.47 -3.18 → -0.87 -1.43 -3.11", "Sn -0.01 -2.45 1.62 → -0.02 -2.38 1.60", "Sn 0.01 2.45 1.62 → 0.02 2.38 1.60"]}, "run_times": ["r²SCAN single point, in the DFT code, 2 runs (73 atoms): 7 to 12 s each on 16 vCPUs (AMD EPYC).", "HSE06 single point, in the DFT code, 2 runs (73 atoms): 34 to 38 s each on 16 vCPUs (AMD EPYC).", "RPA+ single point, in the DFT code, 4 runs (73 atoms): 980 to 4,413 s each on 32 vCPUs (Intel Xeon).", "CCSD(T) within RPA+ single point, in the DFT code, 2 runs (73 atoms): 5,968 to 7,719 s each on 32 vCPUs (Intel Xeon)."]}